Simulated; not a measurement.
{"reaction": "Ca(triaz)2 → Ca(triaz) + triaz", "what": "Loss of triaz from bis(1,3-diisopropyltriazenido)calcium as a radical, in the gas", "ligands": {"triaz": "1,3-diisopropyltriazenido"}, "about": "Each species is calculated as one uncharged molecule in vacuum, in its lowest form found, whatever its form in a real solid, liquid or vapour. Molecules are chosen to fill series, and some have never been made.", "series": ["Loss of triaz from M(triaz)2 as a radical, in the gas", "Loss of X from CaX2 as a radical, in the gas"], "method": {"program": "The DFT code, in Gaussian basis sets, with all electrons and scalar relativity (X2C).", "structures": "Shapes, conformers and spins were searched with the learned potential OrbMol-v2. The lowest few of each spin were then relaxed in PBE0-D3(BJ), which also gave the harmonic vibrations. That used x2c-TZVPPall on C and H, and the energies' basis on other atoms.", "energies": "Single points on those structures, each with a search for lower electronic states, in x2c-TZVPPall (quadruple zeta from K on) with added diffuse functions, and with no counterpoise correction. Open shells are unrestricted, and so is a singlet where that lowers it. Each species has the spin that is lowest in ωB97M-V, which is the main method. ωB97M(2) is a double hybrid.", "thermal_terms": "An ideal gas at 1 bar, of rigid rotors with PBE0-D3(BJ)'s unscaled harmonic vibrations. The entropy of modes under about 100 cm⁻¹ is damped by Grimme's formula. Only one conformer counts, so entropies and free energies of floppy molecules are rough. All the methods share these terms, and the spin–orbit shift.", "charges_and_bond_orders": "Intrinsic charges and spin populations come from the DFT code's own form of intrinsic atomic orbitals, and bond orders are Wiberg–Mayer indices in similar orbitals.", "spin_orbit_coupling": "Only degenerate radicals' first-order lowering is counted, from their PBE0 orbitals, or for a free atom from the DFT code's built-in PBE atom."}, "check_against_measurements": "This reaction counts as unchecked, as the check had too few cases like it. On 36 measured main-group bond enthalpies (nearly all to H, halogens or alkyls, and none of them to Ga or In), ωB97M-V is off by a mean of 10 kJ/mol (3.1%), and passes the marks that were set beforehand.", "check_of_the_search": "Of 139 random reactions that were searched again, with 2.5 times the effort and other random starts, 0 of 263 species and 2 of 32 saddles came out over 4 kJ/mol lower. The largest fall in a barrier was 41 kJ/mol (13%). The reaction enthalpies moved by a mean of 0.1 kJ/mol (0.04%). That leaves out 1 whose repeat hadn't ended.", "products_less_reactants": {"enthalpy_at_298_K_kJ_per_mol": {"ωB97M-V": 432.5, "PBE0-D3(BJ)": 402.4, "r²SCAN-D4": 393.8, "ωB97M(2)": 418.8}, "agreement": "The 4 values agree on its sign. They span 39 kJ/mol, or 9% of ωB97M-V's.", "its_parts_kJ_per_mol": {"ωB97M-V electronic energy": 438.5, "spin–orbit shift": 0.0, "PBE0-D3(BJ) zero-point energy": -4.7, "heating to 298 K": -1.3}, "PBE0-D3(BJ)_entropy_at_298_K_J_per_mol_K": 198, "ωB97M-V_Gibbs_energy_at_1_bar_kJ_per_mol": {"298 K": 373, "500 K": 330, "700 K": 286}, "D3(BJ)_dispersion's_part_of_PBE0's_value_kJ_per_mol": 15.0}, "the_broken_bond_in_PBE0-D3(BJ)": {"ligand": "triaz", "binds": "by 2 of its 2 possible donor atoms", "distances_Å": {"Ca–N": [2.328, 2.328]}, "sum_of_those_bonds'_orders": 0.44, "ligand's_intrinsic_charge_e": -0.82, "ligand's_Bader_charge_e": -0.81, "electronic_energy_to_part_the_unrelaxed_fragments_kJ_per_mol": 438, "their_relaxation_afterwards_kJ_per_mol": {"the rest": -1, "the ligand": -29}}, "ceilings_on_the_rate": {"method": "A rough ceiling, as no path was searched: the equilibrium constant, times the rate at which the two products would rejoin if every collision of hard spheres 5 Å across did so, and at most kT/h. A barrier to rejoining, a change of spin or the need to line up makes the real rate lower, perhaps by powers of ten. It's the forward rate alone, in the high-pressure limit, so a small molecule at a reactor's pressure can be far slower, and a surface far faster. The rates aren't checked against measurements, and an error of 10 kJ/mol changes one 8-fold at 300 °C. The methods share their entropies, whose error can be tenfold too, and isn't in the spread.", "200 °C": {"log10_of_the_rate_per_s": {"ωB97M-V": -27.4, "PBE0-D3(BJ)": -24.1, "r²SCAN-D4": -23.1, "ωB97M(2)": -25.9}, "spread_across_methods_in_powers_of_ten": 4.3, "in_ωB97M-V": {"set_by": "the products' parting", "ΔH_kJ_per_mol": 430, "log10_of_the_prefactor_of_exp(−ΔH/RT)_per_s": 20.1}}, "300 °C": {"log10_of_the_rate_per_s": {"ωB97M-V": -19.0, "PBE0-D3(BJ)": -16.2, "r²SCAN-D4": -15.5, "ωB97M(2)": -17.7}, "spread_across_methods_in_powers_of_ten": 3.5, "in_ωB97M-V": {"set_by": "the products' parting", "ΔH_kJ_per_mol": 429, "log10_of_the_prefactor_of_exp(−ΔH/RT)_per_s": 20.1}}, "400 °C": {"log10_of_the_rate_per_s": {"ωB97M-V": -13.1, "PBE0-D3(BJ)": -10.7, "r²SCAN-D4": -10.1, "ωB97M(2)": -12.0}, "spread_across_methods_in_powers_of_ten": 3.0, "in_ωB97M-V": {"set_by": "the products' parting", "ΔH_kJ_per_mol": 427, "log10_of_the_prefactor_of_exp(−ΔH/RT)_per_s": 20.1}}}, "species": [{"species": "Ca(triaz)2", "name": "bis(1,3-diisopropyltriazenido)calcium", "formula": "C12H28CaN6", "spin": "singlet", "starts_relaxed": {"by the learned potential": 52, "by DFT, until clearly higher": 2}, "in_PBE0-D3(BJ)": {"bonds_to_the_centre": [{"ligand": "triaz", "count": 2, "binds": "by 2 of its 2 possible donor atoms", "distances_Å": {"Ca–N": [2.328, 2.328]}, "sum_of_those_bonds'_orders": 0.44, "ligand's_intrinsic_charge_e": -0.82}], "angles_degrees": {"N–Ca–N": [56, 141, 142]}, "centre's_charge_e": {"intrinsic": 1.63, "Bader": 1.61}, "dipole_moment_D": 0.02, "highest_filled_level_eV": -5.9, "orbital_gap_eV": 5.39, "zero_point_energy_kJ_per_mol": 1067.3, "entropy_at_298_K_J_per_mol_K": 715, "strongest_harmonic_infrared_bands_[cm⁻¹,km/mol]": [[1349, 438], [1398, 587], [1418, 720], [3039, 250], [3115, 286]], "atoms_Å": "Ca 0.000 0.000 0.000; C -1.834 -3.755 0.404; C -0.720 -3.547 -0.610; C 0.569 -4.220 -0.159; N -0.497 -2.127 -0.804; N -0.565 -1.759 -2.038; N -0.349 -0.504 -2.246; C -0.461 -0.122 -3.640; C 0.807 0.596 -4.075; C -1.689 0.754 -3.844; H -1.566 -3.307 1.365; H -2.018 -4.818 0.571; H -2.761 -3.294 0.061; H -1.024 -3.971 -1.573; H 0.917 -3.788 0.783; H 1.354 -4.087 -0.905; H 0.419 -5.290 -0.003; H -0.577 -1.038 -4.230; H 0.962 1.497 -3.475; H 1.679 -0.048 -3.952; H 0.746 0.899 -5.122; H -2.595 0.221 -3.553; H -1.787 1.057 -4.889; H -1.617 1.661 -3.236; C 3.558 2.229 0.773; C 2.832 1.431 1.846; C 3.578 0.149 2.180; N 1.488 1.109 1.405; N 0.570 1.751 2.042; N -0.636 1.510 1.654; C -1.644 2.224 2.414; C -2.431 1.252 3.280; C -2.558 2.979 1.462; H 4.575 2.476 1.086; H 3.028 3.158 0.559; H 3.623 1.652 -0.154; H 2.748 2.046 2.749; H 3.643 -0.497 1.300; H 4.596 0.364 2.512; H 3.067 -0.403 2.970; H -1.127 2.940 3.063; H -2.927 0.501 2.659; H -3.199 1.771 3.857; H -1.769 0.734 3.976; H -1.991 3.694 0.864; H -3.330 3.523 2.010; H -3.059 2.286 0.780"}}, {"species": "Ca(triaz)", "name": "(1,3-diisopropyltriazenido)calcium", "formula": "C6H14CaN3", "spin": "doublet", "⟨S²⟩_in_ωB97M-V": 0.751, "starts_relaxed": {"by the learned potential": 32, "by DFT, until clearly higher": 3}, "in_PBE0-D3(BJ)": {"bonds_to_the_centre": [{"ligand": "triaz", "count": 1, "binds": "by 2 of its 2 possible donor atoms", "distances_Å": {"Ca–N": [2.301, 2.301]}, "sum_of_those_bonds'_orders": 0.45, "ligand's_intrinsic_charge_e": -0.89}], "angles_degrees": {"N–Ca–N": [56]}, "centre's_charge_e": {"intrinsic": 0.89, "Bader": 0.81}, "centre's_intrinsic_spin_population": 0.88, "dipole_moment_D": 0.62, "highest_filled_level_eV": -3.59, "orbital_gap_eV": 2.14, "zero_point_energy_kJ_per_mol": 533.4, "entropy_at_298_K_J_per_mol_K": 474, "strongest_harmonic_infrared_bands_[cm⁻¹,km/mol]": [[1351, 161], [1396, 322], [3040, 102], [3117, 154], [3130, 93]], "atoms_Å": "Ca 0.000 0.000 0.000; C 1.732 3.805 -0.103; C 2.161 2.723 -1.082; C 3.537 2.176 -0.733; N 1.187 1.648 -1.083; N 0.664 1.417 -2.238; N -0.197 0.457 -2.247; C -0.782 0.203 -3.550; C -2.288 0.406 -3.488; C -0.433 -1.205 -4.008; H 1.662 3.400 0.910; H 2.454 4.624 -0.087; H 0.757 4.210 -0.376; H 2.188 3.142 -2.094; H 3.847 1.418 -1.454; H 3.526 1.717 0.260; H 4.284 2.972 -0.726; H -0.350 0.926 -4.250; H -2.747 0.217 -4.461; H -2.738 -0.281 -2.766; H -2.530 1.425 -3.185; H -0.821 -1.945 -3.302; H -0.866 -1.416 -4.987; H 0.649 -1.334 -4.074"}}, {"species": "triaz", "name": "the neutral radical of the 1,3-diisopropyltriazenido ligand", "formula": "C6H14N3", "smiles": "CC(C)[N]N=NC(C)C", "spin": "doublet", "⟨S²⟩_in_ωB97M-V": 0.764}], "run_times": ["search over shapes, conformers and spins, with the learned potential OrbMol-v2, 3 runs (23 to 47 atoms): 63 to 288 s each on 4 vCPUs (AMD EPYC, Intel Xeon).", "PBE0-D3(BJ) relaxations and vibrations, in the DFT code (47 atoms): 789 s on 32 vCPUs (AMD EPYC).", "single points in four functionals, with PBE0's charges and bond orders, in the DFT code (47 atoms): 244 s on 32 vCPUs (AMD EPYC).", "PBE0-D3(BJ) relaxations and vibrations, in the DFT code, 2 runs (23 to 24 atoms): 204 to 984 s each on 8 vCPUs (AMD EPYC).", "single points in four functionals, with PBE0's charges and bond orders, in the DFT code, 2 runs (23 to 24 atoms): 75 to 519 s each on 8 vCPUs (AMD EPYC).", "PBE0-D3(BJ) single points of the two unrelaxed fragments, in the DFT code (24 atoms): 26 s on 16 vCPUs (AMD EPYC)."]}